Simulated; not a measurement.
{"formula": "NaCeMo2O8", "space_group": "I-4", "property": "effective masses", "method": {"name": "r²SCAN+U without spin–orbit coupling or phonons, as the bare bands' conductivity masses, averaged over each edge's carriers at 300 K", "program": "The DFT code and BoltzTraP2 26.3.1"}, "notes": ["A carrier's mass is the harmonic mean over directions.", "The distance to the next band is the least at one k-point, among the states within 0.1 eV of the edge.", "A density-of-states mass is that of one band with both spins which would hold as many carriers.", "The moments are held in their order, which a real crystal may have lost at 300 K. Another order, even of nearly the same energy, can halve or double a heavy mass.", "Values are capped at 50 mₑ. A heavier mass is only rough, and the interpolation's noise can make it far too light.", "These masses can depend strongly on the U, and with the same U two codes differed by a quarter in one of our tests. Real carriers in such a crystal may hop as small polarons, which are left out.", "Coordinates of k are in the reciprocal axes of the conventional cell.", "The remaining notes are on the crystal's structure and ground state.", "In our tests on UO₂, CeO₂ and CeF₃, the gap in r²SCAN+U was about 1 to 3 eV too narrow (against the measured gaps in Chen and Kaltsoyannis, J. Phys. Chem. C 126, 11426, 2022; Lukens et al., Chemical Science, 2023; and Itoh et al., Journal of Luminescence, 2009).", "r²SCAN+U can choose the wrong magnetic order, or give one to a crystal that really has none."], "caution": "Some of these results are doubtful; see the notes after them.", "values": {"electron_mass_mₑ": 4.0, "electron_masses_by_direction_mₑ": {"in the ab plane": 2.8, "along c": 29}, "electron_density_of_states_mass_mₑ": 4.4, "effective_density_of_conduction_states_at_300_K_per_cm3": 2.3e+20, "conduction_bottom_at": "near k = (0, 0, 0.75)", "distance_to_the_next_conduction_band_of_its_spin_eV": 0.14, "distance_to_the_conduction_bottom_of_the_other_spin_eV": 0.0, "hole_mass_mₑ": "over 50", "hole_masses_by_direction_mₑ": {"in the ab plane": "over 50", "along c": "over 50"}, "hole_density_of_states_mass_mₑ": 23, "effective_density_of_valence_states_at_300_K_per_cm3": 2.7e+21, "valence_top_at": "near k = (0, 0, 0.75)", "distance_to_the_next_valence_band_of_its_spin_eV": 2.63, "distance_to_the_valence_top_of_the_other_spin_eV": 2.64}, "structure": {"cell": {"a": 5.317, "c": 11.545}, "sites": [["Na", "2a", 0, 0, 0], ["Ce", "2c", 0, 0.5, 0.25], ["Mo", "2b", 0, 0, 0.5], ["Mo", "2d", 0, 0.5, 0.75], ["O", "8g", 0.1437, 0.2362, 0.4137], ["O", "8g", 0.1501, 0.7397, 0.832]], "relaxed_in": "r²SCAN+U (U = 1 eV on Ce and 2.7 eV on Mo)", "starting_structure": "a calculated one from the Materials Project"}, "ground_state": {"method": "r²SCAN+U", "program": "dft", "energy_above_hull_meV_per_atom": 0, "magnetic_order": "ferromagnetic", "kind_of_order_is_decided_in_this_method": false}, "notes_on_the_results": {"notes": ["Holes, whose edge lies at a point near k = (0, 0, 0.75): 76 mₑ in the ab plane and 2500 along c, with a harmonic mean of 110. Their density-of-states mass, that of one band with both spins which would hold as many carriers as all their valleys do, is 22.7 mₑ. At the edge's own wavevector, the next band of its spin lies 2.66 eV lower. Among the states within 0.1 eV of the edge, that vertical distance falls to about 2.63 eV. The other spin's edge lies about 2.64 eV lower.", "HSE06 puts the conduction bottom at zone-boundary point k = (0, 0, 1), so the electrons' masses may differ from these.", "HSE06 puts the valence top at zone-boundary point k = (0, 0, 1), so the holes' masses may differ from these.", "The gap of these bands, 1.30 eV, is well under HSE06's, 2.81, so their edges may be other states than the real ones, or have other shapes.", "The conduction band may be cerium's 4f, which r²SCAN misplaces.", "The remaining notes are on the crystal's structure and ground state.", "The magnetic order is undecided, since the lowest states are too close to rank with confidence."], "on_the_method": {"known_error": "We have no test on magnets or on bands as narrow as its electrons' and holes', whose masses depend strongly on the functional and the U, and whose real carriers often hop as small polarons."}}, "run_times": {"this_property": ["r²SCAN+U single point with band energies, 4 runs (12 atoms, 256 k-points, spin-polarised): from 20 s (bands at 67 k-points) to 43 s (bands at 320 k-points) on 16 vCPUs (AMD EPYC), summing to 2.0 min.", "r²SCAN+U single point with band energies (12 atoms, 256 k-points, bands at 1 k-point, spin-polarised): 63 s on 4 vCPUs (AMD EPYC).", "BoltzTraP2, band interpolation and Boltzmann transport (12 atoms, 7 bands, 164 irreducible k-points): 5 s on 4 vCPUs (AMD EPYC).", "Together these used 37 vCPU-minutes."]}}